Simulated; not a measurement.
{"formula": "LiAlSi2O6", "space_group": "C2/c", "property": "Bader charges", "method": {"name": "r²SCAN, with Bader's analysis of the density", "program": "our DFT code", "known_error": "In our tests on over 100 crystals, our DFT code's and VASP's mean charges of an element differed by 0.01 e in the median, and by about 0.3 e at most, in perchlorates, where our DFT code's match a calculation with all the electrons."}, "notes": ["A Bader charge is not an oxidation state: in a salt it's usually smaller, and in an alloy it also counts how the atoms share the space.", "Our own script averages the atoms' charges, and gives any maximum of the density on a bond between two like atoms of a non-metal or metalloid to those atoms.", "The remaining notes are on the crystal's structure and ground state.", "The gap in r²SCAN is typically 20 to 30% too narrow, by our tests."], "structure": {"cell": {"a": 9.495, "b": 8.388, "c": 5.221, "beta": 110.42}, "sites": [["Li", "4e", 0, 0.2284, 0.25], ["Al", "4e", 0, 0.5929, 0.25], ["Si", "8f", 0.2061, 0.0937, 0.7416], ["O", "8f", 0.1095, 0.4171, 0.1416], ["O", "8f", 0.1348, 0.2673, 0.6997], ["O", "8f", 0.1441, 0.0158, 0.4367]], "relaxed_in": "r²SCAN", "starting_structure": "a measured one from the Crystallography Open Database"}, "values": {"mean_charges_e": {"Li": 0.92, "Al": 2.61, "Si": 3.34, "O": -1.7}, "mean_basin_volumes_Å3": {"Li": 3.4, "Al": 3.2, "Si": 2.7, "O": 14.2}}, "ground_state": {"method": "r²SCAN", "program": "our DFT code", "energy_above_hull_meV_per_atom": 7, "magnetic_order": "none"}, "run_times": {"this_property": ["Our DFT code, r²SCAN single point with Bader charges (20 atoms, 224 k-points): 11 s on 16 vCPUs (AMD EPYC)."]}}